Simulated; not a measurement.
{"formula": "SrSi", "space_group": "Immm", "property": "magnetic ground state among collinear orders", "method": {"name": "r²SCAN", "program": "dft", "known_error": "On metals with no moment on V to Ni or in an f shell in our tests, it told rightly whether a magnet has a net moment or is an antiferromagnet in 4 of 7, gave moments to 7 of 18 that have no magnetic order, and made weak magnets' moments several times too large. Its competing phases and elements may have used one too. Put on one zero, their energies agreed within 0.13 meV per atom in nine of ten, but about one magnetic run in fifty ended in another state."}, "notes": ["The moments are spins alone, and a site's is that within a sphere whose radius is about 0.4 of its atom's shortest bond.", "A label such as Sr2 counts that element's sites, in the structure's order.", "No start had opposed spins.", "A real form can lie above another if it is made at high pressure or temperature. DFT can also misrank two forms, as r²SCAN puts rutile above anatase, and hcp Co above bcc.", "r²SCAN can give a metal moments that are too large, or that the real one lacks, and can choose the wrong order."], "caution": "Some of these results are doubtful; see the notes after them.", "values": {"magnetic_order": "ferromagnetic", "kind_of_order_is_decided_in_this_method": false, "net_moment_μB_per_formula_unit": 0.08, "magnetisation_T": 0.017, "site_moments_μB": {"Sr2": 0.09, "Sr3": 0.03}, "spin_polarisation_at_fermi_level_percent": -10, "list_of_orders": [{"order": "parallel spins", "energy_meV_per_magnetic_atom": 0}, {"order": "no moments", "energy_meV_per_magnetic_atom": 85}]}, "structure": {"cell": {"a": 4.82, "b": 12.894, "c": 18.033}, "sites": [["Sr", "2a", 0, 0, 0], ["Sr", "2c", 0.5, 0.5, 0], ["Sr", "4g", 0, 0.2916, 0], ["Sr", "4j", 0.5, 0, 0.3292], ["Sr", "8l", 0, 0.1661, 0.1877], ["Si", "4j", 0.5, 0, 0.1423], ["Si", "8l", 0, 0.1796, 0.3709], ["Si", "8l", 0, 0.3444, 0.4321]], "relaxed_in": "r²SCAN", "starting_structure": "a calculated one from the Materials Project"}, "ground_state": {"method": "r²SCAN", "program": "dft", "energy_above_hull_meV_per_atom": 48}, "notes_on_the_results": {"notes": ["By their coarse meshes of k-points, the list's energies can be several meV off.", "The polarisation is averaged over about 0.1 eV, and is negative since it favours the minority spin.", "The crystal lies 48 meV per atom above another structure of this formula, a measured one (COD 1538529) in space group Cmcm.", "This is the lowest state found from two collinear starts. The list's distances and energies, per magnetic atom, are from rougher runs with fewer k-points, on the structure relaxed from parallel spins. With the two compared states relaxed and with the full k-points, the best other state lies 74 meV per magnetic atom higher. Most of the moment lies outside the spheres of the atoms that count as magnetic, so these energies aren't couplings between those atoms' spins. The atoms that count as magnetic here are 1/10 of the Sr."]}}